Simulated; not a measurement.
{"property": "core-level binding energies and their shifts (XPS)", "molecule": "chd", "molecule_name": "1,3-cyclohexadiene", "structure_from": "One conformer of a single free molecule, which r²SCAN+rVV10 in our DFT code relaxed from the learned potential OrbMol's. Some such vapours are largely dimers, and some of these compounds may never have been made.", "definition": "A binding energy is the energy that takes one electron out of that atom's core shell, with the other electrons relaxed and the nuclei held, as in the main line of an X-ray photoelectron spectrum (XPS). It counts from the vacuum level. A shift is this line less the other, so that a positive one is a higher binding energy. Its initial-state part is the change in the depth of the shell's Kohn–Sham level without a hole, and its final-state part is the rest, which is negative where the hole is better screened. Satellites, multiplets and vibrations are left out.", "method": "Plane-wave PAW DFT in VASP 6.6.1, in r²SCAN, HSE06, RPBE and PBEsol, all on that one structure, with a cutoff of 450 eV, real-space projectors, Gaussian smearing of 0.05 eV and a cube 15 Å wide, with the Coulomb kernel cut off. The PAW files are C and H. Each energy is the difference of two self-consistent total energies, with and without the hole (ΔSCF). The hole is spherical and has no spin, and the rest of the core is frozen. The runs have no spin. The electron leaves the molecule. With a hole the bands' fillings are held, with few or no empty bands, so VASP's warnings of too few bands and of their order are expected. The energy is minimised until a step gains under 3 meV, or for at most 40 steps (twice, if those still gain over 30), in PBEsol from the ground state's orbitals, and then in each other functional from the last one's. That aims at the state which grows out of the ground state, though where the hole pulls an empty level down, electrons can drift into it. Charges are Bader's, from critic2, and count the hole's own. They're only a rough guide to a shift, since a hole makes its atom's basin swell, and the border between two atoms of one element moves easily.", "scale": "The calculation gives only differences, so each functional is made to match one measured line of each element, which no shift depends on: C 1s at 290.84 eV in CH4 gas (as given by Wang and Chong, 2025).", "known_errors": "Our lab check was on free molecules. r²SCAN missed 90 measured shifts between two gases or two atoms of one by 0.14 eV on average, or 7% of their mean size (HSE06 by 0.16 eV, RPBE by 0.21 eV and PBEsol by 0.17 eV), and by 0.8 at most, and had the right sign in 86 of the 86 of 0.2 eV or more. That met our own marks. On the molecules by which we chose the PAW files, r²SCAN's shifts differed on average from those of all-electron PySCF, whose whole core relaxes, by 0.05 eV for C (1%; 10 molecules; 0.03 eV in the final-state part alone). A line also depends on its structure: bonds 0.02 Å shorter moved one molecule's Hf 4f by 0.22 eV.", "second_code": "PySCF repeated the shifts on the same structures, also with a spherical hole that has no spin, but always in the line's own shell, and with the whole core relaxed. Its r²SCAN has all electrons, scalar relativity (X2C), and Dyall's triple-zeta basis, with its core functions on the hole's atom. That missed 84 of our check's measured shifts by 0.14 eV on average, or 7%, where VASP's r²SCAN missed them by 0.13. Its CCSD(T) correlates the valence of a Hartree–Fock state, in which our own script holds the hole as a fixed potential. It has no relativity, and def2-TZVP, which is uncontracted on the hole's atom. That missed 59 of our check's measured shifts by 0.07 eV on average, or 3%, where VASP's r²SCAN missed them by 0.10.", "lines": [{"line": "C 1s", "atom": "C1", "which_is": "C bonded to H and 2 C", "atoms_like_it_with_itself": 2, "bond_lengths_ang": {"H": [1.08], "C": [1.34, 1.46]}, "binding_energy_eV": {"r²SCAN": 290.2, "HSE06": 290.25, "RPBE": 290.13, "PBEsol": 290.29}, "shifts": [{"from": "free CH4's C bonded to 4 H", "eV": {"r²SCAN": -0.64, "HSE06": -0.59, "RPBE": -0.71, "PBEsol": -0.55}, "initial-state_part_in_r²SCAN_eV": 0.49, "final-state_part_in_r²SCAN_eV": -1.13}], "that_shift_in_PySCF": {"eV": {"r²SCAN": -0.65, "CCSD(T)": -0.55}}, "in_r²SCAN": {"bader_charge_without_and_with_the_hole_e": [-1.24]}}, {"line": "C 1s", "atom": "C2", "which_is": "C bonded to H and 2 C", "atoms_like_it_with_itself": 2, "bond_lengths_ang": {"H": [1.08], "C": [1.34, 1.5]}, "binding_energy_eV": {"r²SCAN": 289.94, "HSE06": 289.99, "RPBE": 289.88, "PBEsol": 290.07}, "shifts": [{"from": "free CH4's C bonded to 4 H", "eV": {"r²SCAN": -0.9, "HSE06": -0.85, "RPBE": -0.96, "PBEsol": -0.77}, "initial-state_part_in_r²SCAN_eV": 0.59, "final-state_part_in_r²SCAN_eV": -1.49}], "that_shift_in_PySCF": {"eV": {"r²SCAN": -0.92, "CCSD(T)": -0.78}}, "in_r²SCAN": {"bader_charge_without_and_with_the_hole_e": [-1.2]}}, {"line": "C 1s", "atom": "C3", "which_is": "C bonded to 2 H and 2 C", "atoms_like_it_with_itself": 2, "bond_lengths_ang": {"H": [1.09, 1.1], "C": [1.5, 1.53]}, "binding_energy_eV": {"r²SCAN": 290.69, "HSE06": 290.72, "RPBE": 290.65, "PBEsol": 290.76}, "shifts": [{"from": "free CH4's C bonded to 4 H", "eV": {"r²SCAN": -0.15, "HSE06": -0.12, "RPBE": -0.19, "PBEsol": -0.08}, "initial-state_part_in_r²SCAN_eV": 0.66, "final-state_part_in_r²SCAN_eV": -0.81}], "that_shift_in_PySCF": {"eV": {"r²SCAN": -0.16, "CCSD(T)": -0.17}}, "in_r²SCAN": {"bader_charge_without_and_with_the_hole_e": [0.06, -1.06]}}], "agreement_of_the_functionals": {"shifts_whose_sign_they_agree_on": 2, "shifts_whose_sign_they_disagree_on": 0, "other_shifts_within_0.1_eV_of_zero_in_one_or_more": 1, "their_mean_span": "0.15 eV, or 27% of the shifts' mean size"}, "structure": {"about": "In Å. The atoms with lines are numbered.", "atoms": ["C1 0.00 0.00 0.00", "C2 -1.18 0.64 0.00", "C3 -2.37 0.01 -0.65", "C 0.12 -1.32 -0.60", "C -0.97 -2.05 -0.87", "C -2.33 -1.52 -0.53", "H 1.11 -1.72 -0.79", "H -0.88 -3.05 -1.27", "H -2.57 -1.81 0.50", "H -3.10 -1.97 -1.17", "H -2.39 0.29 -1.71", "H -3.30 0.39 -0.22", "H -1.26 1.64 0.40", "H 0.88 0.47 0.42"]}, "run_times": ["a molecule's ground state and core hole in PySCF, in r²SCAN, 3 runs (14 atoms): 143 to 165 s each on 16 vCPUs (AMD EPYC).", "a molecule's ground state and core hole in PySCF, in CCSD(T), 3 runs (14 atoms): 926 to 1,060 s each on 16 vCPUs (AMD EPYC, Intel Xeon)."]}